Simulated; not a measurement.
{"reaction": "[Zr(OH)₄(H₂O)₂] + H₂O₂ ⇌ [Zr(O₂)(OH)₂(H₂O)₂] + 2 H₂O", "what": "Exchange of hydroxide, oxide or water for H₂O₂, to give Zr(IV) with 1 × peroxide, at a net charge of 0", "ligand": {"name": "peroxide", "as_a_neutral_molecule": "H₂O₂", "SMILES_without_its_movable_protons,_and_with_its_donors_numbered": "[O-:1][O-:2]"}, "about": "An equilibrium in water at 25 °C and infinite dilution, of the sort that decides what wet etches, cleans and polishes dissolve and keep in solution. A complex here has one central atom, and is given in its lowest form found, with whatever number of bound waters that has. Ions and ligands are crossed to fill series, so many of these species would really precipitate, polymerise or react further, or form too slowly to be seen, and none of that is considered.", "series": ["Exchange of hydroxide, oxide or water for H₂O₂, to give M(IV) with 1 × peroxide, at a net charge of 0", "Exchange of hydroxide, oxide or water for L, with a charge of 0, to give Zr(IV) with 1 × L, at a net charge of 0", "Exchange of hydroxide, oxide or water for H₂O₂, to give Zr(IV) with n × peroxide, at a net charge of 0", "Exchange of hydroxide, oxide or water for H₂O₂, to give Zr(IV) with 1 × peroxide, at a net charge of q"], "method": {"solvent": "There are two models of the water, both inside a continuum. The fuller one gives each solute 12 explicit outer waters, beyond any that are bound to its centre. The other has no outer waters. The continuum has no hydrogen bonds, and hydrates small or highly charged ions too weakly, so without outer waters a reaction that neutralises charge is often too favourable by many powers of ten.", "structures": "The learned potential OrbMol-v2, with a cheap continuum and corrections from DFT, searched the number of bound waters, the donors, the protons' places, the shape and the conformation. The lowest forms were then relaxed in B3LYP-D4 by PySCF, in C-PCM water with SMD's radii, with def2-SVP on H to F, def2-TZVP on heavier atoms (less the main groups' f functions), and diffuse functions on N, chalcogens and halogens. They were ranked by their free energy in ωB97M-V, the main method, less 8 kJ/mol for each bound water, which is our estimate of its gain from outer waters. The lowest was given outer waters, as were any close second and any likely form with one or two more bound waters, which may last only among outer ones. The lowest of those was then taken, by that method and the potential's vibrations, or by DFT's own where those were in doubt. It's used in every method. The model with no outer waters uses the form from which that cluster was begun, which needn't be its own lowest. Except under its clusters, a species is described below as it is with no outer waters.", "outer_waters": "The learned potential searched about 250 arrangements of the outer waters on that form, and B3LYP-D4 relaxed the whole of the likeliest cluster in which the solute keeps its protons and ligands. Its vibrations are from one-sided differences of DFT's forces, less the potential's estimate of their anharmonic error. A solute X has the chemical potential of X(H₂O)₁₂, less that of (H₂O)₁₂ at a twelfth of the liquid's concentration. One minimum so stands for the liquid's many arrangements. Bound waters may come off as it relaxes, which leaves more than 12 outer ones, and those further ones are subtracted at water's own chemical potential. The solute's conformation isn't searched again among the waters, so it may keep an inner hydrogen bond that they would really open. A free ligand, or an ion with only water's ligands, usually has the mean of two or three independent searches. Any CCSD(T) value with outer waters is ωB97M-V's, plus what CCSD(T) changes in the reaction without them, in which each proton is for this counted as H₃O⁺ less H₂O. There is none if a species has another form among the waters.", "free_energies": "All methods share the terms for nuclear motion: a rigid rotor with B3LYP-D4's unscaled harmonic vibrations, from differences of its forces, with Grimme's free-rotor entropy for modes under about 100 cm⁻¹. Small imaginary wavenumbers, which waters' nearly free turns often give, count as real. The terms include the spin's multiplicity and the symmetry number, which for a complex and its clusters is that of its donors on the nearest ideal polyhedron, halved if it's chiral and its ligand isn't. A linear complex has the whole molecule's, if that is larger. Other forms, conformers and orbital degeneracy aren't counted. Solutes are at 1 mol/L, and water is the pure liquid.", "stand_ins": "So it searched again, with a closed-shell element standing in for the centre, for the outer waters of [Zr(OH)₄(H₂O)₂], and for the outer waters of [Zr(O₂)(OH)₂(H₂O)₂]. DFT relaxed both results with the real element, and the second was taken if it was clearly lower or a new form.", "energies": "Final energies are single points by PySCF, in the def2-TZVPD basis with density fitting, in SMD's continuum of water at 25 °C, with SMD18's radii for Br and I and at least 2 Å for each metal. Elements past Kr have def2's scalar-relativistic core potentials, and there is no other relativity, no spin–orbit coupling and no counterpoise correction. The second continuum is C-PCM, with 1.2 times the van der Waals radii (1.32 Å for H, and at least 2.4 Å for metals) and no surface tensions. The values in a vacuum are on the same structures. There most ions with two or more negative charges don't bind their last electrons, which only the basis holds in. CCSD(T) is a composite estimate of its basis limit in a vacuum, with ωB97M-V's solvation energy added: Hartree–Fock in quadruple zeta, MP2's correlation extrapolated from triple and quadruple zeta (both by PySCF), and Psi4's DLPNO-CCSD(T) less its local MP2 in triple zeta, with its normal cut-offs, but for a tight one on pairs and looser ones on triples. The bases are jun-cc-pV(n+d)Z for H, B to F and Al to Cl, cc-pwCVnZ for the d block, and aug-cc-pwCVnZ less its highest diffuse shell for the heavier p block, with core potentials from Cu on. The d block's outer cores and the heavier p block's d shells are correlated, and other cores are frozen. On 14 small reactions of ours, the local approximation was 0.014 eV (0.6% of their mean size) from canonical CCSD(T) on average, and at most 0.04 eV (3%), and bound every complex a little too weakly. ", "water": "With outer waters, a water molecule's chemical potential is the step from (H₂O)₁₂ to (H₂O)₁₃, by the means of about 16 searches of each. Without them, it's that of one molecule in the continuum, at 55.34 mol/L.", "properties": "Charges, spins and Wiberg's bond orders are of ωB97M-V's orbitals in SMD, in intrinsic atomic orbitals that are built on the free atoms' Hartree–Fock orbitals. The frontier levels are that calculation's too, where the lowest empty one is often a diffuse state, and the dipole is about the centre of mass.", "tests": "Of 464 species that were searched again with twice the starts, 13 came out over 14 kJ/mol lower with outer waters, which is 2.5 powers of ten in a constant, and 13 as much higher. The largest fall was 25 kJ/mol. Of 925 searches of outer waters on ions that had several, 1 ended over 25 kJ/mol above their middle one, or the lower of two. Such a stray is left out, but wouldn't be noticed in a complex with a ligand, which nearly always has only one. In 189 reactions with no outer waters, ωB97M-V/def2-QZVPPD was 2.9 kJ/mol from the main method on average (4.2% of their free energies' mean size). In 189 reactions with no outer waters, ωB97M-V by Psi4 was 0.9 kJ/mol from the main method on average (1.3% of their free energies' mean size).", "runs": "The runs below include those on rival forms, whose warnings needn't apply to the forms that are used."}, "results": [{"model": "with 12 outer waters", "equation": "[Zr(OH)₄(H₂O)₂] + H₂O₂ ⇌ [Zr(O₂)(OH)₂(H₂O)₂] + 2 H₂O", "known_error": "We found too few measured constants of this sort to check it. As a rough guide, this is the check of our binding constants. Against 553 binding constants that were measured, or follow from measured constants, ωB97M-V's values with 12 outer waters were 2.5 powers of ten off on average (50% of their mean size), with a mean error of +1.8.", "scatter": "Independent searches of one solute's outer waters scatter by about 6 kJ/mol, which here is a standard deviation of about 1.3 in the value.", "log₁₀ K of exchange": {"ωB97M-V": 0.5, "PBE0-D3(BJ)": 3.3, "r²SCAN-D4": 1.8, "CCSD(T)": 4.1}, "agreement": "The 4 methods agree in sign, and span 3.6. They share the structures and the model of the water, whose errors aren't in that spread."}, {"model": "with no outer waters", "equation": "[Zr(OH)₄(H₂O)₂] + H₂O₂ ⇌ [Zr(O₂)(OH)₂(H₂O)₂] + 2 H₂O", "known_error": "We found too few measured constants of this sort to check it. As a rough guide, this is the check of our binding constants. Against 553 binding constants that were measured, or follow from measured constants, ωB97M-V's values with no outer waters were 9.3 powers of ten off on average (185% of their mean size), with a mean error of +9.3.", "log₁₀ K of exchange": {"ωB97M-V": 1.7, "PBE0-D3(BJ)": 3.2, "r²SCAN-D4": 3.6, "LC-ωPBE-D3(BJ)": 1.9, "CCSD(T)": 5.3}, "agreement": "The 5 methods agree in sign, and span 3.6, or 212% of ωB97M-V's value. They share the structures and the model of the water, whose errors aren't in that spread.", "in_another_continuum": {"ωB97M-V in C-PCM": -1.3}}], "free_energy's_parts_kJ_per_mol": {"ωB97M-V energy in a vacuum": 66.9, "ωB97M-V SMD solvation": -62.8, "B3LYP-D4 nuclear motion, with spin and symmetry": -13.6, "total with no outer waters": -9.5, "ωB97M-V change to the model with outer waters": 6.8, "total with 12 outer waters": -2.7}, "species": [{"species": "[Zr(OH)₄(H₂O)₂]", "spin": "singlet", "coordination_number": 6, "shape": "distorted octahedral", "opposite_each_other": ["H₂O and OH", "H₂O and OH", "OH and OH"], "bonds_to_the_centre": [{"donor": "OH", "B3LYP-D4_lengths_Å": [2.015, 2.015, 2.033, 2.061], "ωB97M-V_bond_orders": [0.83, 0.83, 0.79, 0.7]}, {"donor": "H₂O", "B3LYP-D4_lengths_Å": [2.362, 2.386], "ωB97M-V_bond_orders": [0.27, 0.25]}], "ωB97M-V_charges_e": {"Zr": 1.71, "H₂O, on average": 0.15, "OH, on average": -0.51}, "most_positive_proton": {"on": "O", "ωB97M-V_charge_e": 0.434, "B3LYP-D4_bond_length_Å": 0.97}, "ωB97M-V_levels_eV": {"highest filled": -10.62, "lowest empty": 0.563}, "ωB97M-V_dipole_D": 12.21, "ωB97M-V_SMD_solvation_energy_kJ_per_mol": -176.8, "CCSD_T1_diagnostic": 0.0161, "B3LYP-D4_zero_point_energy_kJ_per_mol": 250.1, "symmetry_number": 2, "searched": {"relaxations by the learned potential": 264, "constitutions ranked by DFT": 14, "forms that DFT began to relax": 6}, "other_forms": [{"form": "[Zr(OH)₄(H₂O)]", "spin": "singlet", "shape": "trigonal bipyramidal", "donors": {"OH": 4, "H₂O": 1}, "free_energy_above_it_with_no_outer_waters_kJ_per_mol": {"ωB97M-V": 7.4, "PBE0-D3(BJ)": 0.7, "r²SCAN-D4": 7.3, "LC-ωPBE-D3(BJ)": 3.1}}, {"form": "[Zr(OH)₄(H₂O)₃]", "spin": "singlet", "shape": "capped octahedral", "donors": {"H₂O": 3, "OH": 4}, "free_energy_above_it_with_no_outer_waters_kJ_per_mol": {"ωB97M-V": 27.1, "PBE0-D3(BJ)": 32.0, "r²SCAN-D4": 24.3, "LC-ωPBE-D3(BJ)": 34.2}}], "its_clusters_with_outer_waters": [{"hydrogen_bonds_given_to_the_outer_waters": 7, "hydrogen_bonds_taken_from_them": 5, "ωB97M-V_charge_on_them_e": 0.01, "B3LYP-D4_bonds_to_the_centre_Å": {"OH": [2.018, 2.043, 2.054, 2.1], "H₂O": [2.294, 2.315]}, "ωB97M-V_chemical_potential_less_that_with_no_outer_waters_kJ_per_mol": -18.4}, {"hydrogen_bonds_given_to_the_outer_waters": 7, "hydrogen_bonds_taken_from_them": 4, "ωB97M-V_charge_on_them_e": 0.1, "B3LYP-D4_bonds_to_the_centre_Å": {"OH": [2.018, 2.028, 2.04, 2.074], "H₂O": [2.307, 2.366]}, "ωB97M-V_chemical_potential_less_that_with_no_outer_waters_kJ_per_mol": -4.7}, {"hydrogen_bonds_given_to_the_outer_waters": 8, "hydrogen_bonds_taken_from_them": 7, "ωB97M-V_charge_on_them_e": -0.05, "B3LYP-D4_bonds_to_the_centre_Å": {"OH": [2.003, 2.031, 2.077, 2.115], "H₂O": [2.304, 2.339]}, "ωB97M-V_chemical_potential_less_that_with_no_outer_waters_kJ_per_mol": -9.5}]}, {"species": "H₂O₂", "spin": "singlet", "the_ligands'_movable_protons_are_on": {"O": 2}, "most_positive_proton": {"on": "O", "ωB97M-V_charge_e": 0.427, "B3LYP-D4_bond_length_Å": 0.975}, "ωB97M-V_most_negative_donor's_charge_e": -0.43, "ωB97M-V_levels_eV": {"highest filled": -11.226, "lowest empty": 1.436}, "ωB97M-V_dipole_D": 2.77, "ωB97M-V_SMD_solvation_energy_kJ_per_mol": -37.8, "CCSD_T1_diagnostic": 0.012, "B3LYP-D4_zero_point_energy_kJ_per_mol": 68.7, "symmetry_number": 2, "searched": {"relaxations by the learned potential": 88, "constitutions ranked by DFT": 1, "forms that DFT began to relax": 1}, "its_clusters_with_outer_waters": [{"hydrogen_bonds_given_to_the_outer_waters": 2, "hydrogen_bonds_taken_from_them": 3, "ωB97M-V_charge_on_them_e": 0.06, "ωB97M-V_chemical_potential_less_that_with_no_outer_waters_kJ_per_mol": 17.4}, {"hydrogen_bonds_given_to_the_outer_waters": 2, "hydrogen_bonds_taken_from_them": 3, "ωB97M-V_charge_on_them_e": 0.05, "ωB97M-V_chemical_potential_less_that_with_no_outer_waters_kJ_per_mol": 14.0}, {"hydrogen_bonds_given_to_the_outer_waters": 2, "hydrogen_bonds_taken_from_them": 3, "ωB97M-V_charge_on_them_e": 0.04, "ωB97M-V_chemical_potential_less_that_with_no_outer_waters_kJ_per_mol": 11.1}]}, {"species": "[Zr(O₂)(OH)₂(H₂O)₂]", "spin": "singlet", "coordination_number": 6, "shape": "irregular, and nearest to trigonal prismatic", "opposite_each_other": ["H₂O and H₂O"], "bonds_to_the_centre": [{"donor": "O of O₂", "B3LYP-D4_lengths_Å": [2.031, 2.032], "ωB97M-V_bond_orders": [0.71, 0.71]}, {"donor": "OH", "B3LYP-D4_lengths_Å": [2.012, 2.012], "ωB97M-V_bond_orders": [0.81, 0.81]}, {"donor": "H₂O", "B3LYP-D4_lengths_Å": [2.314, 2.315], "ωB97M-V_bond_orders": [0.3, 0.3]}], "ωB97M-V_charges_e": {"Zr": 1.74, "O₂": -1.11, "H₂O, on average": 0.18, "OH, on average": -0.49}, "most_positive_proton": {"on": "O", "ωB97M-V_charge_e": 0.439, "B3LYP-D4_bond_length_Å": 0.971}, "ωB97M-V_levels_eV": {"highest filled": -9.027, "lowest empty": 0.571}, "ωB97M-V_dipole_D": 15.88, "ωB97M-V_SMD_solvation_energy_kJ_per_mol": -215.8, "CCSD_T1_diagnostic": 0.0197, "B3LYP-D4_zero_point_energy_kJ_per_mol": 201.0, "symmetry_number": 1.0, "searched": {"relaxations by the learned potential": 396, "constitutions ranked by DFT": 59, "forms that DFT began to relax": 11}, "other_forms": [{"form": "[Zr(HO₂)(OH)₃(H₂O)₂]", "spin": "singlet", "shape": "octahedral", "donors": {"O of HO₂": 1, "H₂O": 2, "OH": 3}, "the_ligands'_movable_protons_are_on": {"O": 1}, "free_energy_above_it_with_no_outer_waters_kJ_per_mol": {"ωB97M-V": 13.3, "PBE0-D3(BJ)": 19.3, "r²SCAN-D4": 17.6, "LC-ωPBE-D3(BJ)": 15.4}}, {"form": "[Zr(HO₂)(OH)₃(H₂O)]", "spin": "singlet", "shape": "octahedral", "donors": {"OH of HO₂": 1, "O of HO₂": 1, "OH": 3, "H₂O": 1}, "the_ligands'_movable_protons_are_on": {"O, bound to the centre": 1}, "free_energy_above_it_with_no_outer_waters_kJ_per_mol": {"ωB97M-V": 7.0, "PBE0-D3(BJ)": 10.7, "r²SCAN-D4": 12.2, "LC-ωPBE-D3(BJ)": 7.4}}], "B3LYP-D4_harmonic_wavenumbers_cm⁻¹": "55i 27 63 83 132 138 146 149 163 183 198 211 284 295 323 328 391 402 512 520 526 548 559 575 875 1562 1566 3747 3748 3824 3824 3826 3826", "B3LYP-D4_atoms_Å": "Zr 0.000 0.000 0.000; O 1.425 -1.293 -0.652; O 0.306 -1.175 -1.628; O 1.433 0.184 1.809; O 0.538 1.902 -0.375; O -1.940 0.541 -1.139; O -1.242 -0.900 1.302; H -2.030 1.455 -1.455; H -1.761 -0.469 1.995; H 1.124 -0.168 2.659; H 0.214 2.692 0.080; H 1.794 1.067 1.993; H -2.779 0.320 -0.701", "forms_compared_with_outer_waters": {"about": "Each is from its own search, and as DFT left it. Their free energies are by ωB97M-V and the learned potential's vibrations, and are unsure by about 10 kJ/mol. ", "forms": [{"form": "[Zr(O₂)(OH)₂(H₂O)₂]", "spin": "singlet", "shape": "trigonal prismatic", "donors": {"O of O₂": 2, "H₂O": 2, "OH": 2}, "free_energy_kJ_per_mol": 0}, {"form": "[Zr(HO₂)(OH)₃(H₂O)₂]", "spin": "singlet", "shape": "octahedral", "donors": {"O of HO₂": 1, "H₂O": 2, "OH": 3}, "the_ligands'_movable_protons_are_on": {"O": 1}, "free_energy_kJ_per_mol": 1}]}, "its_clusters_with_outer_waters": [{"hydrogen_bonds_given_to_the_outer_waters": 6, "hydrogen_bonds_taken_from_them": 6, "ωB97M-V_charge_on_them_e": 0.01, "B3LYP-D4_bonds_to_the_centre_Å": {"O of O₂": [2.038, 2.047], "OH": [2.04, 2.054], "H₂O": [2.24, 2.275]}, "ωB97M-V_chemical_potential_less_that_with_no_outer_waters_kJ_per_mol": -8.0}], "the_first_cluster's_B3LYP-D4_atoms_Å": "Zr 0.000 0.000 0.000; O 1.512 -1.147 -0.767; O 0.560 -0.728 -1.819; O 1.140 -0.134 1.924; O 0.396 1.995 0.285; O -1.727 0.824 -1.229; O -1.389 -1.155 0.946; H -1.820 1.811 -1.245; H -1.693 -0.785 1.813; H 1.436 -0.992 2.331; H 1.244 2.227 0.714; H 1.845 0.556 2.046; H -2.604 0.411 -1.024; O 5.075 1.158 0.685; H 5.793 0.968 1.308; H 4.801 0.273 0.325; O 3.714 -3.416 1.134; H 3.198 -3.103 1.907; H 3.001 -3.720 0.522; O 1.469 -3.863 -0.466; H 1.462 -2.893 -0.659; H 0.791 -3.945 0.238; O -0.367 -3.555 1.651; H -1.057 -4.133 2.008; H -0.818 -2.708 1.384; O 4.196 -1.171 -0.390; H 3.261 -1.017 -0.667; H 4.127 -1.957 0.209; O 2.789 1.967 1.870; H 3.670 1.722 1.478; H 2.981 2.484 2.667; O -1.380 2.593 2.354; H -0.725 2.431 1.632; H -0.900 3.112 3.017; O -3.721 -0.818 -0.444; H -2.964 -1.089 0.136; H -4.396 -0.480 0.164; O -1.341 3.499 -1.123; H -0.603 3.142 -0.564; H -1.899 4.004 -0.513; O -2.179 0.122 3.262; H -1.613 -0.129 4.007; H -1.871 1.025 2.998; O 5.678 -1.812 -2.630; H 5.164 -1.582 -1.819; H 6.581 -1.518 -2.441; O 1.772 -2.520 2.959; H 0.977 -3.003 2.616; H 1.731 -2.586 3.925"}], "run_times": ["a search by a learned potential (OrbMol-v2, with a cheap continuum), with single points by B3LYP-D4 in C-PCM water in PySCF, 4 runs (3 to 21 atoms): 18 to 259 s each on 8 vCPUs (AMD EPYC, Intel Xeon).", "relaxation of the likeliest forms by B3LYP-D4 in C-PCM water, in PySCF, 4 runs (13 to 19 atoms): 62 to 401 s each on 8 vCPUs (AMD EPYC, Intel Xeon).", "a search by a learned potential (OrbMol-v2, with a cheap continuum), with single points and forces by B3LYP-D4 in C-PCM water in PySCF, 3 runs (21 to 22 atoms): 198 to 499 s each on 8 vCPUs (AMD EPYC, Intel Xeon).", "relaxation of the likeliest forms by B3LYP-D4 in C-PCM water, in PySCF, 2 runs (3 to 4 atoms): 17 to 22 s each on 4 vCPUs (AMD EPYC).", "vibrations by B3LYP-D4 in C-PCM water, in PySCF, 3 runs (3 to 12 atoms): 5 to 289 s each on 4 vCPUs (AMD EPYC).", "def2-TZVPD single points in PySCF, in four functionals in SMD water, and in ωB97M-V also in C-PCM and a vacuum, 12 runs (3 to 19 atoms): 11 to 409 s each on 4 vCPUs (AMD EPYC, Intel Xeon).", "vibrations by B3LYP-D4 in C-PCM water, in PySCF, 5 runs (13 to 18 atoms): 166 to 214 s each on 16 vCPUs (AMD EPYC, Intel Xeon).", "a search for forms with more bound waters by a learned potential (OrbMol-v2, with a cheap continuum), with single points by B3LYP-D4 in C-PCM water in PySCF, 2 runs (21 to 22 atoms): 81 to 145 s each on 8 vCPUs (AMD EPYC, Intel Xeon).", "a search of outer waters by a learned potential (OrbMol-v2, with a cheap continuum), 8 runs (40 to 52 atoms): 629 to 1,051 s each on 32 vCPUs (AMD EPYC).", "relaxation with outer waters by B3LYP-D4 in C-PCM water, in PySCF, 13 runs (40 to 52 atoms): 251 to 936 s each on 16 vCPUs (AMD EPYC, Intel Xeon).", "a search of outer waters by a learned potential (OrbMol-v2, with a cheap continuum), with a closed-shell stand-in for the centre, 5 runs (49 to 52 atoms): 748 to 1,561 s each on 32 vCPUs (AMD EPYC, Intel Xeon).", "vibrations with outer waters by B3LYP-D4 in C-PCM water, in PySCF, 11 runs (40 to 51 atoms): 796 to 1,711 s each on 32 vCPUs (AMD EPYC, Intel Xeon).", "def2-TZVPD single points in PySCF, in three functionals in SMD water, 5 runs (49 to 52 atoms): 867 to 1,123 s each on 16 vCPUs (AMD EPYC, Intel Xeon).", "def2-TZVPD single points in PySCF, in three functionals in SMD water, 3 runs (40 atoms): 822 to 1,223 s each on 8 vCPUs (AMD EPYC)."]}